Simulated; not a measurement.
{"subject": "Diffusion of one Rh adatom on Rh(111) with Ni in a quarter of its top layer", "series": ["Rh adatoms on Rh(111), with a solute in a quarter of its top layer, in which the solute changes"], "substrate": "The cell has Ni₄Rh₆₀ and one adatom, in 10.69 × 10.69 Å at 60°, and is 22.1 Å high. It was cut from the fcc crystal (a = 3.780 Å in PBEsol), with close-packed rows along x, and its lowest 32 atoms are held. The added element's arrangement is a chosen model, p(2×2), and wasn't compared with others, such as mixed, clustered or misfitted ones. The clean slab was relaxed in each semilocal method, also from one random shake, which found nothing lower by over 0.02 eV. No other reconstruction was tried, whatever the real face does.", "method": {"PBEsol": "Plane-wave PAW in the DFT code, with a cutoff of 420 eV (the middle of a smooth one), 3 × 3 k-points centred on Γ, Gaussian smearing of 0.15 eV extrapolated to zero, and a dipole correction. Spin is collinear, with a free moment. Each site and saddle is converged to 0.03 eV/Å on DFT's own forces, and each saddle's DFT curvature along its path is negative or nearly zero, unless a doubt says otherwise. Forces had an SCF tolerance of 1e-6 eV an atom, which is looser than the default. Each energy had the default, and the program's search for lower electronic states. In a magnetic slab that search keeps the order of the slab's moments.", "r²SCAN+rVV10": "Converged in the same way at its own lattice constant (+0.2%), with a cutoff of 510 eV. Its points began at PBEsol's, and it had no search of its own for other sites or paths.", "RPBE": "Converged in the same way at its own lattice constant (+1.9%), with a cutoff of 420 eV. Its points began at PBEsol's, and it had no search of its own for other sites or paths.", "search": "The learned potential PET-OMat-S v1.0.0 and then PET-MAD-S v1.6.0, corrected to this case's 15 PBEsol points, proposed the structures. From 9 unlike places it found 4 sites and traced 6 paths between sites, and 6 exchanges with one surface atom, of which DFT followed the lowest if it came within about 0.6 eV of the hops. Every energy here is DFT's, but which sites a saddle joins, and the stability of each point in other directions, rest on that corrected potential. An exchange that DFT didn't follow can still end far below the adatom's lowest site.", "left_out": "The energies have no zero-point or thermal part, and no spin–orbit coupling. The cell is neutral, and the surface has no defects but those named."}, "known_errors": ["No measurement on a strained, capped, alloyed or partly covered metal was compared. Against 87 measured barriers on flat faces, mostly of metals, r²SCAN+rVV10's median error is 26% (0.08 eV), more often too high than too low, which misses our mark of 20%. Between cases that share an adatom or a substrate and differ by over 0.1 eV, it has the right order in 169 of 186 pairs, with a mean error of 47% of the mean difference. The measurements have errors too, and those of different laboratories sometimes differ severalfold. On the 67 that all three have, the median errors are 25% in r²SCAN+rVV10, 26% in PBEsol and 19% in RPBE.", "Against 26 measured adsorption energies of metal atoms, nearly all on metals, r²SCAN+rVV10's median error is 26% (0.53 eV; always guessing the measured median gives 15%), and it binds too strongly in 21. That misses our mark of 10%.", "A harder search from other starts, begun on another potential, was made for 24 random cases of this sort. It changed none of 31 barriers by over 0.03 eV, and 2 more had a value in only one of the searches. Rearranged structures are only met by chance, and it met one over 0.1 eV below the usual search's lowest in 1 of those cases. In one its lowest site was 1.6 eV (20%) higher.", "In 15 random cases on flat metals, two more layers with a finer k-mesh and more vacuum changed barriers by a mean of 0.01 eV (2% of their mean size) and at most 0.03 eV, and adsorption energies by a mean of 0.04 eV (1% or less of their mean size) and at most 0.14 eV. In 1 case the larger cell gave no barrier. In one more the two cells' lowest sites were unlike structures, 2.8 eV apart.", "In 11 random cases on flat metals, a wider cell changed barriers by a mean of 0.01 eV (3% of their mean size) and at most 0.07 eV, and adsorption energies by a mean of 0.04 eV (1% of their mean size) and at most 0.11 eV. In one more the two cells' lowest sites were unlike structures, 1.1 eV apart."], "meanings": "An adsorption energy is from the clean slab and the free atom, and is negative where the atom binds. A barrier for hopping is the highest saddle on the lowest route that was found from the adatom's lowest site to a copy of it, less that site's energy. A structure counts as rearranged, and not as a site, if an atom of the slab has left its place, or if the adatom lies over 2 Å below where it would touch the slab from above (by covalent radii).", "doubts": ["Some of these results are doubtful; see the notes after them."], "energies_eV": {"barrier for hopping, in the easiest direction": {"PBEsol": 0.261, "r²SCAN+rVV10": 0.267, "RPBE": 0.182}, "adsorption energy": {"PBEsol": -5.087, "r²SCAN+rVV10": -4.293, "RPBE": -3.709}}, "agreement_between_methods": ["The barrier for hopping spans 0.085 eV among these 3 methods, or 36% of their mean size.", "The adsorption energy spans 1.378 eV among these 3 methods, or 32% of their mean size.", "They agree on the sign of each energy that more than one of them gives."], "rates_per_second": {"about": "At 25, 100, 250 and 400 °C, for crossing one copy of that saddle from the site that its barrier counts from, by transition-state theory with no tunnelling or recrossing. Every method takes PBEsol's prefactors, which treat the adatom alone, on a held slab, as a quantum harmonic oscillator. The prefactors haven't been checked against measurements, and an error of 0.1 eV in a barrier changes a rate 49-fold at 25 °C and 5.6-fold at 400 °C.", "hopping, in the easiest direction": {"prefactor": "2.7e12, 2.7e12, 2.7e12, 2.7e12 (from vibrations of 3.2, 3.5 and 5.3 THz at the site, and 3.7 and 5.8 THz across the saddle)", "PBEsol": "1.1e8, 8.1e8, 8.3e9, 3.0e10", "r²SCAN+rVV10": "8.3e7, 6.7e8, 7.3e9, 2.7e10", "RPBE": "2.3e9, 9.4e9, 4.8e10, 1.2e11", "fastest_over_slowest": "27, 14, 6.6, 4.3"}}, "routes_in_PBEsol": {"barrier for hopping, in the easiest direction": "Routes of this height span the whole plane. On the corrected potential one of them has 4 moves, of 1.3, 1.3, 1.7 and 1.8 Å, and advances by (5.3, 0.0) Å."}, "sites_and_saddles_in_PBEsol": {"lowest site": {"place": "an hcp hollow (above an atom of the second layer)", "nearest_neighbours_A": "1 Ni at 2.32, 1 Rh at 2.40, 1 Rh at 2.41", "height_over_the_clean_slab's_outermost_atom_A": 1.6, "most_displaced_atom_of_the_slab": "Ni, by 0.24 Å", "adatom's_Bader_charge_e": -0.04, "adatom's_Hirshfeld_moment_muB_along_the_top_layer's": 0.44, "change_in_the_work_function_eV": -0.31, "atoms_around_the_adatom_A": "Rh 0.00 0.00 0.00; Ni -1.40 0.81 -1.67; Rh 0.18 -1.82 -1.56; Rh 1.66 0.75 -1.56; Rh 0.12 2.96 -1.58; Rh -2.50 -1.59 -1.58; Rh 2.84 -1.64 -1.60; Rh 0.14 -0.08 -3.68"}, "saddle of the hop": {"energy_over_the_lowest_site_eV": 0.261, "place": "a bridge", "nearest_neighbours_A": "2 Rh at 2.37", "height_over_the_clean_slab's_outermost_atom_A": 1.86, "most_displaced_atom_of_the_slab": "Rh, by 0.15 Å", "adatom's_Bader_charge_e": -0.01, "adatom's_Hirshfeld_moment_muB_along_the_top_layer's": 0.27, "change_in_the_work_function_eV": -0.4, "adatom's_rough_share_of_the_motion_along_the_path": 0.93, "atoms_around_the_adatom_A": "Rh 0.00 0.00 0.00; Rh -0.68 -1.31 -1.85; Rh 0.80 1.24 -1.85; Rh 1.98 -1.14 -1.80; Ni -1.94 1.12 -1.86; Rh -3.34 -1.17 -1.85; Rh -0.65 3.48 -1.85; Ni 0.69 -3.51 -1.91; Ni 3.39 1.16 -1.91; Rh -0.65 0.38 -3.99"}}, "clean_surface": {"work_function_eV": {"PBEsol": 5.23, "r²SCAN+rVV10": 5.05, "RPBE": 4.87}, "top_layer's_d_band_centre_from_the_Fermi_level_eV": {"PBEsol": {"Ni": -1.33, "Rh": -1.78}}, "largest_Hirshfeld_moment_of_an_atom_muB": {"PBEsol": 0.09, "r²SCAN+rVV10": 1.1, "RPBE": 0.71}}, "free_atom": {"moment_muB": {"PBEsol": 3.0, "r²SCAN+rVV10": 3.0, "RPBE": 3.0}}, "notes_on_the_results": {"doubts": ["For the saddle of the hop and clean slab, the program warned in RPBE that it couldn't confirm the electronic state as the lowest.", "The methods give the adatom unlike spins at its lowest site, with 0.4 μB in PBEsol, 1.5 μB in r²SCAN+rVV10 and 1.0 μB in RPBE."]}, "run_times": ["r²SCAN+rVV10 relaxation of a bulk metal in the DFT code (1 atoms): 9 s on 8 vCPUs (AMD EPYC).", "r²SCAN+rVV10 relaxation of a clean slab (64 atoms): 1,573 s on 16 vCPUs (Intel Xeon).", "PBEsol relaxation of a bulk metal in the DFT code (1 atoms): 8 s on 8 vCPUs (AMD EPYC).", "PBEsol relaxation of a clean slab, 2 runs (64 atoms): 147 to 780 s each on 16 vCPUs (AMD EPYC).", "search for sites and paths on the learned potential PET-OMat-S v1.0.0 (65 atoms): 145 s on 8 vCPUs (Intel Xeon).", "PBEsol single points that steer the search in the DFT code, 4 runs (65 atoms): 387 to 502 s each on 16 vCPUs (AMD EPYC, Intel Xeon).", "search for sites and paths on the learned potential PET-MAD-S v1.6.0, corrected to the DFT points so far, 2 runs (65 atoms): 338 to 477 s each on 8 vCPUs (AMD EPYC).", "PBEsol points that settle a minimum, and its search for lower states, in the DFT code (65 atoms): 388 s on 16 vCPUs (AMD EPYC).", "PBEsol points that settle a saddle, and its search for lower states, in the DFT code, 2 runs (65 atoms): 984 to 1,878 s each on 16 vCPUs (Intel Xeon).", "PBEsol single point of a clean slab, with the search for lower states, in the DFT code (64 atoms): 550 s on 16 vCPUs (AMD EPYC).", "PBEsol states of a free atom in the DFT code (1 atoms): 15 s on 8 vCPUs (AMD EPYC).", "PBEsol single points for the adatom's vibrations in the DFT code, 2 runs (65 atoms): 627 to 886 s each on 16 vCPUs (AMD EPYC, Intel Xeon).", "r²SCAN+rVV10 single point of a clean slab, with the search for lower states, in the DFT code (64 atoms): 511 s on 16 vCPUs (AMD EPYC).", "r²SCAN+rVV10 states of a free atom in the DFT code (1 atoms): 51 s on 8 vCPUs (AMD EPYC).", "r²SCAN+rVV10 points that settle a minimum, and its search for lower states, in the DFT code (65 atoms): 931 s on 16 vCPUs (AMD EPYC).", "r²SCAN+rVV10 points that settle a saddle, and its search for lower states, in the DFT code, 2 runs (65 atoms): 905 to 1,182 s each on 16 vCPUs (AMD EPYC, Intel Xeon).", "RPBE relaxation of a bulk metal in the DFT code (1 atoms): 8 s on 8 vCPUs (AMD EPYC).", "RPBE relaxation of a clean slab, 2 runs (64 atoms): 50 to 370 s each on 16 vCPUs (AMD EPYC, Intel Xeon).", "RPBE single point of a clean slab, with the search for lower states, in the DFT code (64 atoms): 432 s on 16 vCPUs (Intel Xeon).", "RPBE states of a free atom in the DFT code (1 atoms): 13 s on 8 vCPUs (AMD EPYC).", "RPBE points that settle a minimum, and its search for lower states, in the DFT code (65 atoms): 476 s on 16 vCPUs (Intel Xeon).", "RPBE points that settle a saddle, and its search for lower states, in the DFT code, 2 runs (65 atoms): 574 to 702 s each on 16 vCPUs (AMD EPYC)."]}